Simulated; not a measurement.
{"formula": "Mg3Rh4B2", "space_group": "P2/m", "property": "relaxed structure and formation energy", "method": {"name": "r²SCAN", "program": "dft", "known_error": "On alloys and other crystals with few anions or none in our tests, it missed measured formation enthalpies by 0.05 eV per atom and volumes by 1.5% on average. Its competing phases and elements may have used any of our builds. Put on one zero, their energies agreed within 0.13 meV per atom in nine of ten, but about one magnetic run in fifty ended in another state."}, "notes": ["A learned potential took the relaxation's first steps, and DFT finished it. No distortion of lower symmetry was looked for, except any that an order of spins or orbitals brings, so the crystal may be unstable against one.", "The hull is built from a list of measured and predicted phases of these elements, in the same method. Most of those were relaxed by a learned potential and then loosely by DFT, which in a few left the potential's cell as it was.", "In our tests the cohesive energies of 22 transition metals missed by 0.4 eV per atom on average, and a compound carries its elements' errors in proportion.", "The states at the Fermi level are averaged over about 0.1 eV.", "A label such as Mg1 counts that element's sites, in the structure's order.", "The formation energy is relative to hcp Mg, fcc Rh and α-rhombohedral B.", "Our list of phases has no other structure of this formula, so none was compared."], "values": {"formation_energy_eV_per_atom": -0.562, "energy_above_hull_meV_per_atom": 23, "cohesive_energy_eV_per_atom": 4.93, "band_gap_eV": 0.0, "states_at_fermi_level_per_eV_per_atom": 0.3, "unenhanced_sommerfeld_coefficient_mJ_per_K2_per_mol_of_atoms": 0.72, "density_g_per_cm3": 7.19, "volume_Å3_per_atom": 12.99, "magnetic_order": "none", "dimensions_of_bonding": 3, "is_polar": false, "nearest_neighbours_Å": {"B–B": 1.91, "Rh–B": 2.12, "Mg–B": 2.6, "Mg–Rh": 2.67}, "neighbours": {"Mg1": "2 B at 2.60 Å, 8 Rh (4 at 2.67 and 4 at 2.85 Å) and 4 Mg (2 at 2.92 and 2 at 3.00 Å)", "Mg2": "8 Rh at 2.68 to 2.96 Å, 1 B at 2.69 Å and 4 Mg (1 at 2.80, 2 at 2.92 and 1 at 3.00 Å)", "Rh1": "2 B at 2.12 Å (87° apart), 6 Mg (2 at 2.67, 2 at 2.68 and 2 at 2.78 Å) and 5 Rh (1 at 2.81, 2 at 2.86 and 2 at 2.92 Å)", "Rh2": "4 B at 2.24 Å, 5 Rh (1 at 2.82, 2 at 2.86 and 2 at 2.92 Å) and 6 Mg (2 at 2.85, 2 at 2.90 and 2 at 2.96 Å)", "B": "1 B at 1.91 Å, 6 Rh (2 at 2.12 and 4 at 2.24 Å) and 2 Mg at 2.60 and 2.69 Å"}, "lowest_mixture_of_other_formulas": [{"formula": "Mg5Rh8B4", "space_group": "Cmmm", "share_of_atoms": 0.63, "formation_energy_eV_per_atom": -0.604, "structure_is_by_analogy": true}, {"formula": "Mg2Rh2B", "space_group": "Cmmm", "share_of_atoms": 0.37, "formation_energy_eV_per_atom": -0.554, "structure_is_from": "OQMD"}], "energy_above_that_mixture_meV_per_atom": 23}, "structure": {"cell": {"a": 6.417, "b": 2.918, "c": 6.692, "beta": 111.1}, "sites": [["Mg", "1a", 0, 0, 0], ["Mg", "2m", 0.2722, 0, 0.4701], ["Rh", "2n", 0.1169, 0.5, 0.7226], ["Rh", "2n", 0.4086, 0.5, 0.1626], ["B", "2m", 0.3528, 0, 0.894]], "relaxed_in": "r²SCAN", "before_relaxation": {"source": "a calculated one from the Open Quantum Materials Database", "space_group": "P2/m", "cell": {"a": 6.475, "b": 2.934, "c": 6.731, "beta": 111.27}, "sites": [["Mg", "1a", 0, 0, 0], ["Mg", "2m", 0.2723, 0, 0.4702], ["Rh", "2n", 0.1168, 0.5, 0.7225], ["Rh", "2n", 0.4088, 0.5, 0.1643], ["B", "2m", 0.3538, 0, 0.8953]]}}, "notes_on_the_results": {"notes": ["The relaxed crystal is itself among the listed phases, one from OQMD.", "No lower state came from starting with parallel spins."]}, "run_times": {"relaxation_and_ground_state": ["The learned potential PET-MAD, first guess at the structure, which DFT may not use (9 atoms): 9 s on 4 vCPUs (Intel Xeon).", "r²SCAN single point, 3 runs (9 atoms): from 10 s (72 k-points, spin-polarised) to 14 s (300 k-points, spin-polarised, light settings) on 4 vCPUs, summing to 34 s.", "r²SCAN single point, 2 runs (9 atoms): 6 s (300 k-points, spin-polarised, light settings) and 7 s (784 k-points) on 16 vCPUs (AMD EPYC).", "r²SCAN relaxation, 2 runs (9 atoms): 9 s (336 k-points, 6 steps) and 25 s (784 k-points, 5 steps) on 16 vCPUs (AMD EPYC).", "r²SCAN single point with band energies (9 atoms, 396 k-points, bands at 505 k-points): 9 s on 16 vCPUs (AMD EPYC).", "Together these used 18 vCPU-minutes."]}}